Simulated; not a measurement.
{"formula": "Ge", "space_group": "Fd-3m", "property": "the optical frequencies, with the atoms that move in each", "method": {"name": "lattice dynamics at Γ, starting from the crystal as relaxed in optB88-vdW", "program": "VASP 6.6.1", "run_in": "optB88-vdW", "as_run": ["VASP calculated the vibrations at Γ from displacements in optB88-vdW, for the relaxed crystal."], "in_general": "The harmonic frequencies at the zone centre of the primitive cell are calculated in the ground state's own method and magnetic order, for a metal or an insulator. They leave out the longitudinal shift, anharmonicity and the rest of the zone, so they can't show that a crystal is stable. Against 15 or more crystals' measurements, r²SCAN's and HSE06's highest frequency was typically 2 or 3% off, more if soft. Our DFT code gives the force constants, or VASP the forces on displaced atoms, from which our own scripts take them. The scripts impose the crystal's symmetry and the acoustic sum rule, and find the modes."}, "notes": ["VASP calculated the vibrations at Γ from displacements in optB88-vdW, for the relaxed crystal."], "structure": {"origin_choice": 2, "cell": {"a": 5.75}, "sites": [["Ge", "8a", 0.125, 0.125, 0.125]], "relaxed_in": "optB88-vdW", "starting_structure": "a measured one from the Crystallography Open Database"}, "values": {"lowest_optical_vibration_at_Γ_in_cm⁻¹": 272, "highest_vibration_at_Γ_without_the_longitudinal_shift_in_cm⁻¹": 272}, "notes_on_the_results": {"notes": ["Optical vibrations at Γ in cm⁻¹: 272 (×3).", "The root mean square of all the frequencies at Γ, with the three acoustic ones as zero, is 193 cm⁻¹."]}, "run_times": {"this_calculation": ["VASP, optB88-vdW forces in one displaced cell for Γ phonons (2 atoms, 16×16×16 k-mesh): 2.5 min on 16 vCPUs (Intel Xeon)."]}}